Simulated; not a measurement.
{"formula": "Nb2CAs", "space_group": "P6_3/mmc", "property": "the elastic constants, and the bulk, shear and Young's moduli", "method": {"name": "small strains, starting from the crystal as relaxed in rev-vdW-DF2", "program": "VASP 6.6.1", "run_in": "rev-vdW-DF2", "as_run": ["VASP strained the relaxed crystal, in rev-vdW-DF2."], "in_general": "The cell is strained slightly along each independent direction, its atoms are relaxed, and the elastic constants are read from the stresses, in the ground state's own method and magnetic order. The moduli are Hill's means for a dense polycrystal at 0 K. They say how a perfect crystal gives at first, and nothing of when it yields or breaks. Our DFT code, VASP or ABINIT gives the forces and stresses, and our own scripts fit the constants to them. Outside our DFT code they also relax the atoms, and they correct VASP's stress for its cutoff."}, "notes": ["VASP strained the relaxed crystal, in rev-vdW-DF2."], "structure": {"cell": {"a": 3.326, "c": 11.943}, "sites": [["Nb", "4f", "1/3", "2/3", 0.5943], ["C", "2a", 0, 0, 0], ["As", "2c", "1/3", "2/3", 0.25]], "relaxed_in": "rev-vdW-DF2", "starting_structure": "a calculated one from the Materials Project"}, "values": {"bulk_modulus_in_GPa": 212, "shear_modulus_in_GPa": 125, "Young's_modulus_in_GPa": 313}, "notes_on_the_results": {"notes": ["Elastic constants in GPa (atoms relaxed under strains of about 2%, x along a and y in the plane of a and b): C₁₁ = 340, C₁₂ = 115, C₁₃ = 165, C₃₃ = 348, C₄₄ = 171.", "A polycrystal, by Hill's mean: bulk modulus 212 GPa, shear modulus 125 GPa, Young's modulus 313 GPa, Poisson's ratio 0.25."]}, "run_times": {"this_calculation": ["The learned potential PET-OMat, finite-difference Hessian to precondition DFT's relaxation, 4 runs (8 atoms): 11 to 12 s each on 4 vCPUs (AMD EPYC), summing to 45 s.", "VASP, rev-vdW-DF2 relaxation in a fixed cell for the elastic constants, 4 runs (8 atoms, 2,400 k-points): from 6.8 min to 52 min (both of those: 3 steps) on 16 vCPUs, summing to 1.8 h.", "Together these used 28 vCPU-hours."]}}